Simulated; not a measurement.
{"formula": "C19H13BrO", "space_group": "P-1", "property": "electric field gradients and quadrupole couplings", "method": {"name": "r²SCAN+rVV10", "program": "dft", "known_error": "In our tests on 74 crystals, 83 quadrupole couplings of various elements lay typically 10% from the measured ones, and within 25% four times in five, though small ones can be far off."}, "notes": ["The gradients are for atoms at rest. Vzz is the tensor's principal value of largest size. A coupling is the size of eQVzz/h, for the isotope's tabulated quadrupole moment Q (Stone, IAEA, INDC(NDS)-0833, 2021). A site's number counts its element's sites in the structure's order.", "Our tests had no ²H. Where water or a CH₃, NH₃ or NH₄ group turns, a measured coupling is an average, and can be far smaller.", "The remaining notes are on the crystal's structure and ground state.", "In a crystal of molecules, the gap in r²SCAN+rVV10 was typically 35 to 45% narrower than by G₀W₀ in our tests."], "structure": {"cell": {"a": 5.783, "b": 7.151, "c": 16.662, "alpha": 87.58, "beta": 85.24, "gamma": 89.51}, "sites": [["C", "2i", 0.024, 0.2259, 0.4923], ["C", "2i", 0.0431, 0.6836, 0.2853], ["C", "2i", 0.0595, 0.4162, 0.8688], ["C", "2i", 0.0801, 0.2853, 0.5728], ["C", "2i", 0.0865, 0.7364, 0.3631], ["C", "2i", 0.154, 0.6696, 0.1421], ["C", "2i", 0.1744, 0.2022, 0.3521], ["C", "2i", 0.1745, 0.4005, 0.7262], ["C", "2i", 0.2048, 0.717, 0.2177], ["C", "2i", 0.2175, 0.2017, 0.4301], ["C", "2i", 0.2201, 0.4506, 0.8045], ["C", "2i", 0.2716, 0.2053, 0.2062], ["C", "2i", 0.2968, 0.3656, 0.5851], ["C", "2i", 0.292, 0.9462, 0.7752], ["C", "2i", 0.34, 0.4256, 0.6594], ["C", "2i", 0.3407, 0.1677, 0.284], ["C", "2i", 0.3604, 0.9098, 0.8527], ["C", "2i", 0.4208, 0.1662, 0.1397], ["C", "2i", 0.4373, 0.908, 0.7075], ["H", "2i", -0.0031, 0.2312, 0.338], ["H", "2i", 0.0952, 0.4581, 0.9282], ["H", "2i", 0.1022, 0.2658, 0.1986], ["H", "2i", 0.1225, 0.0072, 0.7685], ["H", "2i", 0.2517, 0.7979, 0.3732], ["H", "2i", 0.2786, 0.6964, 0.0907], ["H", "2i", 0.2455, 0.94, 0.9053], ["H", "2i", 0.3689, 0.7822, 0.2266], ["H", "2i", 0.3845, 0.5156, 0.8129], ["H", "2i", 0.3917, 0.1822, 0.4488], ["H", "2i", 0.3796, 0.9385, 0.648], ["H", "2i", 0.4299, 0.3806, 0.5356], ["H", "2i", 0.5045, 0.4902, 0.6681], ["O", "2i", 0.178, 0.8041, 0.5214], ["Br", "2i", 0.3199, 0.2191, 0.0353]], "relaxed_in": "r²SCAN+rVV10", "starting_structure": "a measured one from the Crystallography Open Database"}, "values": {"sites": {"C1": {"Vzz_1e21_V_per_m2": 4.51, "asymmetry": 0.18}, "C2": {"Vzz_1e21_V_per_m2": 2.8, "asymmetry": 0.08}, "C3": {"Vzz_1e21_V_per_m2": 3.09, "asymmetry": 0.19}, "C4": {"Vzz_1e21_V_per_m2": 2.55, "asymmetry": 0.32}, "C5": {"Vzz_1e21_V_per_m2": 3.5, "asymmetry": 0.12}, "C6": {"Vzz_1e21_V_per_m2": 3.0, "asymmetry": 0.17}, "C7": {"Vzz_1e21_V_per_m2": 3.74, "asymmetry": 0.38}, "C8": {"Vzz_1e21_V_per_m2": 3.08, "asymmetry": 0.09}, "C9": {"Vzz_1e21_V_per_m2": 3.06, "asymmetry": 0.24}, "C10": {"Vzz_1e21_V_per_m2": 2.64, "asymmetry": 0.41}, "C11": {"Vzz_1e21_V_per_m2": 2.93, "asymmetry": 0.22}, "C12": {"Vzz_1e21_V_per_m2": 2.7, "asymmetry": 0.15}, "C13": {"Vzz_1e21_V_per_m2": 3.18, "asymmetry": 0.21}, "C14": {"Vzz_1e21_V_per_m2": 3.17, "asymmetry": 0.12}, "C15": {"Vzz_1e21_V_per_m2": 2.87, "asymmetry": 0.25}, "C16": {"Vzz_1e21_V_per_m2": 2.77, "asymmetry": 0.22}, "C17": {"Vzz_1e21_V_per_m2": 2.7, "asymmetry": 0.21}, "C18": {"Vzz_1e21_V_per_m2": -3.54, "asymmetry": 0.65}, "C19": {"Vzz_1e21_V_per_m2": 3.03, "asymmetry": 0.11}, "H1": {"Vzz_1e21_V_per_m2": 2.76, "asymmetry": 0.05, "isotope": "2H", "quadrupole_coupling_size_MHz": 0.191, "highest_NQR_line_MHz": 0.145}, "H2": {"Vzz_1e21_V_per_m2": 2.89, "asymmetry": 0.05, "isotope": "2H", "quadrupole_coupling_size_MHz": 0.2, "highest_NQR_line_MHz": 0.152}, "H3": {"Vzz_1e21_V_per_m2": 2.82, "asymmetry": 0.07, "isotope": "2H", "quadrupole_coupling_size_MHz": 0.195, "highest_NQR_line_MHz": 0.15}, "H4": {"Vzz_1e21_V_per_m2": 2.86, "asymmetry": 0.05, "isotope": "2H", "quadrupole_coupling_size_MHz": 0.198, "highest_NQR_line_MHz": 0.151}, "H5": {"Vzz_1e21_V_per_m2": 2.84, "asymmetry": 0.04, "isotope": "2H", "quadrupole_coupling_size_MHz": 0.196, "highest_NQR_line_MHz": 0.149}, "H6": {"Vzz_1e21_V_per_m2": 2.85, "asymmetry": 0.06, "isotope": "2H", "quadrupole_coupling_size_MHz": 0.197, "highest_NQR_line_MHz": 0.151}, "H7": {"Vzz_1e21_V_per_m2": 2.87, "asymmetry": 0.06, "isotope": "2H", "quadrupole_coupling_size_MHz": 0.198, "highest_NQR_line_MHz": 0.152}, "H8": {"Vzz_1e21_V_per_m2": 2.84, "asymmetry": 0.06, "isotope": "2H", "quadrupole_coupling_size_MHz": 0.196, "highest_NQR_line_MHz": 0.15}, "H9": {"Vzz_1e21_V_per_m2": 2.85, "asymmetry": 0.07, "isotope": "2H", "quadrupole_coupling_size_MHz": 0.197, "highest_NQR_line_MHz": 0.151}, "H10": {"Vzz_1e21_V_per_m2": 2.78, "asymmetry": 0.08, "isotope": "2H", "quadrupole_coupling_size_MHz": 0.192, "highest_NQR_line_MHz": 0.148}, "H11": {"Vzz_1e21_V_per_m2": 2.78, "asymmetry": 0.07, "isotope": "2H", "quadrupole_coupling_size_MHz": 0.192, "highest_NQR_line_MHz": 0.148}, "H12": {"Vzz_1e21_V_per_m2": 2.85, "asymmetry": 0.07, "isotope": "2H", "quadrupole_coupling_size_MHz": 0.197, "highest_NQR_line_MHz": 0.151}, "H13": {"Vzz_1e21_V_per_m2": 2.86, "asymmetry": 0.06, "isotope": "2H", "quadrupole_coupling_size_MHz": 0.198, "highest_NQR_line_MHz": 0.151}, "O": {"Vzz_1e21_V_per_m2": -17.4, "asymmetry": 0.16, "isotope": "17O", "quadrupole_coupling_size_MHz": 10.8, "highest_NQR_line_MHz": 3.21}, "Br": {"Vzz_1e21_V_per_m2": 73.1, "asymmetry": 0.11, "Vzz_axis": "towards a neighbouring C", "isotope": "79Br", "quadrupole_coupling_size_MHz": 546, "highest_NQR_line_MHz": 274}}}, "ground_state": {"method": "r²SCAN+rVV10", "program": "dft", "energy_above_hull_meV_per_atom": 197, "magnetic_order": "none"}, "notes_on_the_results": {"notes": ["By Löwdin's projections, Br's p orbital along the axis of Vzz holds 1.21 electrons, and the two across it 1.94 each on average. These counts move charge from anions to cations, so they compare only between sites with like neighbours, and to about 0.03 electron. In our tests such counts followed large changes of a gradient, but not always those of about 10%."]}, "run_times": {"this_property": ["r²SCAN+rVV10 single point with electric field gradients (68 atoms, 64 k-points): 18 s on 16 vCPUs (AMD EPYC).", "r²SCAN+rVV10 single point (68 atoms, 64 k-points): 29 s on 16 vCPUs (AMD EPYC).", "Together these used 13 vCPU-minutes."]}}